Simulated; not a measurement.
{"formula": "KSn2VCl8", "space_group": "P-1", "property": "band gap", "method": {"name": "HSE06, without phonons or spin–orbit coupling, but for the values that name the coupling", "program": "dft", "known_error": "In our tests on 44 magnetic insulators of 3d metals, HSE06 missed the measured gap, mostly an edge of absorption, by 0.7 eV on average, and was usually too wide."}, "notes": ["The least direct gap is taken within one spin.", "HSE06 can hold up moments and open a false gap in a compound that is really a metal, as many with one d electron or a mixed valence are.", "That is with the moments along c, and is only an estimate, since a magnet's band edges may be other states in the two methods.", "Coordinates of k are in the reciprocal axes of the conventional cell.", "The remaining notes are on the crystal's structure and ground state.", "r²SCAN+U+rVV10 can choose the wrong magnetic order, or give one to a crystal that really has none."], "caution": "The crystal's structure or ground state is in some doubt; see the notes after the results.", "structure": {"cell": {"a": 6.354, "b": 6.49, "c": 8.19, "alpha": 87.18, "beta": 72.48, "gamma": 95.45}, "sites": [["K", "1a", 0, 0, 0], ["Sn", "2i", 0.3654, 0.4493, 0.2699], ["V", "1b", 0, 0, 0.5], ["Cl", "2i", 0.0986, 0.694, 0.6118], ["Cl", "2i", 0.2226, 0.1973, 0.6318], ["Cl", "2i", 0.2514, 0.5654, 0.0023], ["Cl", "2i", 0.3223, 0.0431, 0.2343]], "relaxed_in": "r²SCAN+U+rVV10 (U = 1 eV on V)", "starting_structure": "a calculated one from the Alexandria database"}, "values": {"band_gap_eV": 2.42, "gap_type": "indirect", "valence_top_at": "zone-boundary point k = (0.5, −0.5, 0.5)", "conduction_bottom_at": "zone-boundary point k = (0, 0, 0.5)", "least_direct_gap_eV": 2.53, "least_direct_gap_at": "zone-boundary point k = (0, 0, 0.5)", "band_gap_with_spin_orbit_eV": 2.42, "sizes_of_the_largest_moments_within_atomic_spheres_μB": {"V": 1.74}}, "ground_state": {"method": "r²SCAN+U+rVV10", "program": "dft", "energy_above_hull_meV_per_atom": 42, "band_gap_eV": 1.31, "band_gap_with_spin_orbit_eV": 1.31, "magnetic_order": "ferromagnetic", "kind_of_order_is_decided_in_this_method": false}, "notes_on_the_results": {"notes": ["Both edges belong to the majority spin.", "Spin–orbit coupling doesn't change the gap in r²SCAN+U+rVV10 on this structure, and so is taken not to change HSE06's.", "The remaining notes are on the crystal's structure and ground state.", "The crystal's relaxation moved far from the starting structure.", "The magnetic order is undecided, since the lowest states are too close to rank with confidence.", "The gap depends on the order: in r²SCAN+U+rVV10 and on the same k-points, another state, with opposed spins and no net moment, has a gap that is 0.19 eV wider."]}, "run_times": {"this_property": ["HSE06 single point with band energies (12 atoms, 24 k-points, bands at 5 k-points, spin-polarised): 26 s on 16 vCPUs (AMD EPYC)."]}}